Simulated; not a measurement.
{"formula": "La5PtAg2", "space_group": "Pbam", "property": "orbital make-up of the electronic states", "method": {"name": "r²SCAN, with Löwdin's projections of the states", "program": "our DFT code", "known_error": "In our tests on 61 crystals, our DFT code and VASP agreed within 0.05 eV on a centre and 1 point on a share nine times in ten, but another choice of orbitals often changes a share by 10 to 60% of itself, and typically moves a centre by 0.1 eV, or by 0.3 for an early metal's d and 0.7 for a metal's p."}, "notes": ["Our DFT code projects the states on free atoms' orbitals, made orthogonal by Löwdin's method, and our own script averages over energy, so counts and shares are approximate.", "A shell's centre is the mean energy of the middle 80% of its filled states, over all its element's atoms, and its marks are the means around their 10% and 90% points. Its count includes its share of the bonds, so a formally empty shell has one too.", "Energies are from the Fermi level, and states are counted down to −12 eV, or −17 for La 5d. A shell may have gaps between its marks, so its centre is a mean and needn't be a level. Weight in a distant band can pull a mark far out, and the centre too.", "Densities of states are of both spins, and are converged to about 5%, except beside narrow peaks and in dips. Those at the Fermi level are averaged over about 0.1 eV, so beside a steep edge they take in its tail.", "The rest of the states lies in shells that aren't named, such as most elements' outer s, or in no orbital, as between the atoms. Most metals' empty p shells aren't projected on, so their neighbours' counts and shares take in part of that weight.", "The d shell of La is wide enough to take in part of the neighbours' states, so its weight in the filled states and at the Fermi level can be too high.", "The f shell of La is empty in the free atom, so its count is mixed in from other states, and its weight in the filled states and at the Fermi level depends much on the projection.", "These states are calculated without spin–orbit coupling, which would split Pt 5d."], "values": {"filled_shells": {"La 5d": {"electrons_per_atom": 2.2, "centre_eV": -1.57, "lower_mark_eV": -4.3, "upper_mark_eV": -0.2}, "La 4f": {"electrons_per_atom": 0.1, "centre_eV": -1.65, "lower_mark_eV": -4.5, "upper_mark_eV": -0.1}, "Pt 5d": {"electrons_per_atom": 8.8, "centre_eV": -3.78, "lower_mark_eV": -4.0, "upper_mark_eV": -3.3}, "Ag 4d": {"electrons_per_atom": 9.7, "centre_eV": -5.07, "lower_mark_eV": -5.2, "upper_mark_eV": -4.9}}, "states_at_the_fermi_level_per_eV_per_atom": 1.12, "mean_states_per_eV_per_atom_in_ranges_from_the_fermi_level": {"−1.5 to 0 eV": 0.85, "−0.3 to 0 eV": 1.09, "0 to 0.3 eV": 1.09, "0 to 1.5 eV": 1.51}, "shares_at_the_fermi_level_percent": {"La 5d": 71, "La 4f": 8, "Pt 5d": 2, "Ag 4d": 2, "the rest": 17}, "states_at_the_fermi_level_per_eV_per_atom_of_its_element": {"La 5d": 1.28, "La 4f": 0.14, "Pt 5d": 0.18, "Ag 4d": 0.067}}, "structure": {"cell": {"a": 7.375, "b": 12.555, "c": 5.188}, "sites": [["La", "2a", 0, 0, 0], ["La", "4g", 0.1595, 0.2965, 0], ["La", "4h", 0.1759, 0.5895, 0.5], ["Pt", "2c", 0, 0.5, 0], ["Ag", "4h", 0.0855, 0.845, 0.5]], "relaxed_in": "r²SCAN", "starting_structure": "a calculated one from the Alexandria database"}, "ground_state": {"method": "r²SCAN", "program": "our DFT code", "energy_above_hull_meV_per_atom": 48, "magnetic_order": "none"}, "notes_on_the_results": {"notes": ["Within 1.5 eV of the Fermi level the density of states, per eV and atom and averaged over about 0.1 eV, is highest (2.47) at the upper end of that range. Within 1.5 eV of the Fermi level it is lowest (0.55) at the lower end of that range."]}, "run_times": {"this_property": ["Our DFT code, r²SCAN single point with density of states (16 atoms, 105 k-points, 702-point k-mesh for the density of states): 46 s on 16 vCPUs (AMD EPYC)."]}}